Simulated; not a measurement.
{"formula": "Cs3NiCl7", "space_group": "P4/mbm", "property": "orbital make-up of the electronic states", "method": {"name": "r²SCAN+U+rVV10 (U = 2.4 eV on Ni), with Löwdin's projections of the states", "program": "our DFT code", "known_error": "In our tests on eleven compounds of Cr to Ni, VASP's U, which acts on other orbitals than our DFT code's, gave the d states 1 to 9 points more of the valence edge, in one made the lowest empty state another band's, and moved the d states' centre up by up to 0.4 eV and the anion's p down by up to 0.6 in the five where those were compared, while another choice of orbitals often changes a share by 10 to 60% of itself."}, "notes": ["Our DFT code projects the states on free atoms' orbitals, made orthogonal by Löwdin's method, and our own script averages over energy, so counts and shares are approximate.", "A shell's centre is the mean energy of the middle 80% of its filled states, over all its element's atoms, and its marks are the means around their 10% and 90% points. Its count includes its share of the bonds, so a formally empty shell has one too.", "Energies are from the valence-band top, and states are counted down to −12 eV, or −17 for Cs 5p and Cl 3p. A shell may have gaps between its marks, so its centre is a mean and needn't be a level. Weight in a distant band can pull a mark far out, and the centre too.", "The U lowers the filled states of the shell that it acts on and raises the empty ones, so these figures depend on its size.", "The shares of the highest filled and the lowest empty state are means over any states that are degenerate with them. Those within 0.3 eV can differ, since a flatter band nearby can outweigh that state.", "The rest of the states lies in shells that aren't named, such as most elements' outer s, or in no orbital, as between the atoms. Most metals' empty p shells aren't projected on, so their neighbours' counts and shares take in part of that weight.", "The empty d shell of Cs isn't projected on, so the other atoms' shares take in part of that weight.", "These states are calculated without spin–orbit coupling, which would split Cs 5p.", "The remaining notes are on the crystal's structure and ground state.", "In a compound of low-spin Fe, Co or Ni without moments, the gap in r²SCAN+U+rVV10 can be too wide as well as too narrow."], "values": {"filled_shells": {"Cs 5p": {"electrons_per_atom": 6.0, "centre_eV": -6.15, "lower_mark_eV": -6.3, "upper_mark_eV": -5.6}, "Ni 3d": {"electrons_per_atom": 8.3, "centre_eV": -3.8, "lower_mark_eV": -4.3, "upper_mark_eV": -1.6}, "Cl 3p": {"electrons_per_atom": 5.5, "centre_eV": -1.55, "lower_mark_eV": -4.0, "upper_mark_eV": -0.2}}, "shares_within_0.3_eV_of_the_valence_band_top_percent": {"Cl 3p": 96, "the rest": 3}, "shares_within_0.3_eV_of_the_conduction_band_bottom_percent": {"Cl 3p": 58, "Ni 3d": 39, "the rest": 3}, "shares_of_the_highest_filled_state_percent": {"Cl 3p": 96, "the rest": 4}, "shares_of_the_lowest_empty_state_percent": {"Cl 3p": 55, "Ni 3d": 41, "the rest": 4}}, "structure": {"cell": {"a": 9.629, "c": 7.104}, "sites": [["Cs", "2a", 0, 0, 0], ["Cs", "4h", 0.1803, 0.6803, 0.5], ["Ni", "2d", 0, 0.5, 0], ["Cl", "2b", 0, 0, 0.5], ["Cl", "4g", 0.1638, 0.6638, 0], ["Cl", "8k", 0.3842, 0.8842, 0.2211]], "relaxed_in": "r²SCAN+U+rVV10 (U = 2.4 eV on Ni)", "starting_structure": "a calculated one from the Alexandria database"}, "ground_state": {"method": "r²SCAN+U+rVV10", "program": "our DFT code", "energy_above_hull_meV_per_atom": 97, "magnetic_order": "none"}, "notes_on_the_results": {"notes": ["The highest energy at which Cs 5p holds most of the states is −5.89 eV, and the next band begins 1.15 eV above that."]}, "run_times": {"this_property": ["Our DFT code, r²SCAN+U+rVV10 single point with density of states (22 atoms, 36 k-points, 288-point k-mesh for the density of states): 42 s on 16 vCPUs (AMD EPYC)."]}}